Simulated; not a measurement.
{"formula": "C16H16N2", "space_group": "P2_1/c", "property": "electric field gradients and quadrupole couplings", "method": {"name": "r²SCAN+rVV10", "program": "dft", "known_error": "In our tests on 74 crystals, 83 quadrupole couplings of various elements lay typically 10% from the measured ones, and within 25% four times in five, though small ones can be far off."}, "notes": ["The gradients are for atoms at rest. Vzz is the tensor's principal value of largest size. A coupling is the size of eQVzz/h, for the isotope's tabulated quadrupole moment Q (Stone, IAEA, INDC(NDS)-0833, 2021). A site's number counts its element's sites in the structure's order.", "Our tests had no ²H, and no ¹⁴N in a molecule. Where water or a CH₃, NH₃ or NH₄ group turns, a measured coupling is an average, and can be far smaller.", "The remaining notes are on the crystal's structure and ground state.", "In a crystal of molecules, the gap in r²SCAN+rVV10 was typically 35 to 45% narrower than by G₀W₀ in our tests."], "values": {"sites": {"C1": {"Vzz_1e21_V_per_m2": 3.38, "asymmetry": 0.1}, "C2": {"Vzz_1e21_V_per_m2": 3.15, "asymmetry": 0.26}, "C3": {"Vzz_1e21_V_per_m2": 2.23, "asymmetry": 0.42}, "C4": {"Vzz_1e21_V_per_m2": 2.69, "asymmetry": 0.21}, "C5": {"Vzz_1e21_V_per_m2": 3.06, "asymmetry": 0.04}, "C6": {"Vzz_1e21_V_per_m2": 0.79, "asymmetry": 0.21}, "C7": {"Vzz_1e21_V_per_m2": 3.52, "asymmetry": 0.25}, "C8": {"Vzz_1e21_V_per_m2": 3.22, "asymmetry": 0.18}, "H1": {"Vzz_1e21_V_per_m2": 2.87, "asymmetry": 0.06, "isotope": "2H", "quadrupole_coupling_size_MHz": 0.198, "highest_NQR_line_MHz": 0.152}, "H2": {"Vzz_1e21_V_per_m2": 2.73, "asymmetry": 0.02, "isotope": "2H", "quadrupole_coupling_size_MHz": 0.189, "highest_NQR_line_MHz": 0.143}, "H3": {"Vzz_1e21_V_per_m2": 2.81, "asymmetry": 0.04, "isotope": "2H", "quadrupole_coupling_size_MHz": 0.194, "highest_NQR_line_MHz": 0.148}, "H4": {"Vzz_1e21_V_per_m2": 2.66, "asymmetry": 0.04, "isotope": "2H", "quadrupole_coupling_size_MHz": 0.184, "highest_NQR_line_MHz": 0.14}, "H5": {"Vzz_1e21_V_per_m2": 2.8, "asymmetry": 0.06, "isotope": "2H", "quadrupole_coupling_size_MHz": 0.194, "highest_NQR_line_MHz": 0.148}, "H6": {"Vzz_1e21_V_per_m2": 2.86, "asymmetry": 0.07, "isotope": "2H", "quadrupole_coupling_size_MHz": 0.197, "highest_NQR_line_MHz": 0.152}, "H7": {"Vzz_1e21_V_per_m2": 2.83, "asymmetry": 0.04, "isotope": "2H", "quadrupole_coupling_size_MHz": 0.196, "highest_NQR_line_MHz": 0.149}, "H8": {"Vzz_1e21_V_per_m2": 2.88, "asymmetry": 0.05, "isotope": "2H", "quadrupole_coupling_size_MHz": 0.199, "highest_NQR_line_MHz": 0.152}, "N": {"Vzz_1e21_V_per_m2": -10.1, "asymmetry": 0.11, "Vzz_axis": "at 41° to its shortest bond (to C)", "isotope": "14N", "quadrupole_coupling_size_MHz": 4.98, "highest_NQR_line_MHz": 3.87}}}, "structure": {"cell": {"a": 5.913, "b": 12.992, "c": 8.467, "beta": 103.34}, "sites": [["C", "4e", 0.0541, 0.2406, 0.5005], ["C", "4e", 0.0794, 0.0812, 0.3554], ["C", "4e", 0.1561, 0.5931, 0.2254], ["C", "4e", 0.1809, 0.1565, 0.4669], ["C", "4e", 0.1793, 0.7514, 0.0782], ["C", "4e", 0.2203, 0.5082, 0.8203], ["C", "4e", 0.2675, 0.5184, 0.3458], ["C", "4e", 0.2821, 0.6784, 0.191], ["H", "4e", 0.1371, 0.2024, 0.0886], ["H", "4e", 0.166, 0.5803, 0.8673], ["H", "4e", 0.2039, 0.5184, 0.6902], ["H", "4e", 0.1876, 0.0571, 0.8506], ["H", "4e", 0.281, 0.6846, 0.5506], ["H", "4e", 0.3632, 0.1494, 0.5275], ["H", "4e", 0.4038, 0.0039, 0.3753], ["H", "4e", 0.4632, 0.6853, 0.2537], ["N", "4e", 0.4594, 0.5402, 0.4481]], "relaxed_in": "r²SCAN+rVV10", "starting_structure": "a measured one from the Crystallography Open Database"}, "ground_state": {"method": "r²SCAN+rVV10", "program": "dft", "energy_above_hull_meV_per_atom": 189, "magnetic_order": "none"}, "notes_on_the_results": {"notes": ["Among the atoms of N, Vzz lies along 2 different directions.", "By Löwdin's projections, N's p orbital along the axis of Vzz holds 1.56 electrons, and the two across it 1.09 each on average. These counts move charge from anions to cations, so they compare only between sites with like neighbours, and to about 0.03 electron. In our tests such counts followed large changes of a gradient, but not always those of about 10%.", "The remaining notes are on the crystal's structure and ground state.", "Its volume ends 9% smaller than in the measured structure from which it began. The calculation leaves out thermal and zero-point expansion."]}, "run_times": {"this_property": ["r²SCAN+rVV10 single point with electric field gradients (68 atoms, 72 k-points): 29 s on 16 vCPUs (Intel Xeon).", "r²SCAN+rVV10 single point (68 atoms, 72 k-points): 45 s on 16 vCPUs (Intel Xeon).", "Together these used 20 vCPU-minutes."]}}